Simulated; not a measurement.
{"formula": "Mg2HgCdS4", "space_group": "I-42m", "property": "electric field gradients and quadrupole couplings", "method": {"name": "r²SCAN", "program": "dft", "known_error": "These runs use's own PAW data, which differ from the ground state's."}, "notes": ["The gradients are for atoms at rest. Vzz is the tensor's principal value of largest size. A coupling is the size of eQVzz/h, for the isotope's tabulated quadrupole moment Q (Stone, IAEA, INDC(NDS)-0833, 2021).", "Spin–orbit coupling is left out, which can move the gradients at and beside Hg. In our tests it moved some heavy elements' by next to nothing, and Bi's in Bi₂Se₃ by over half.", "We haven't compared a gradient at Hg with measurement, so the known error doesn't cover it.", "The remaining notes are on the crystal's structure and ground state.", "The gap in r²SCAN is typically 20 to 30% too narrow, by our tests."], "caution": "Some of these results are doubtful; see the notes after them.", "values": {"sites": {"Mg": {"Vzz_1e21_V_per_m2": 0.4, "asymmetry": 0.0, "isotope": "25Mg", "quadrupole_coupling_size_MHz": 1.91, "highest_NQR_line_MHz": 0.574}, "Hg": {"Vzz_1e21_V_per_m2": -2.57, "asymmetry": 0.0, "Vzz_axis": "along c", "isotope": "201Hg", "quadrupole_coupling_size_MHz": 24.0, "highest_NQR_line_MHz": 12.0}, "Cd": {"Vzz_1e21_V_per_m2": -1.77, "asymmetry": 0.0}, "S": {"Vzz_1e21_V_per_m2": 4.9, "asymmetry": 0.82, "isotope": "33S", "quadrupole_coupling_size_MHz": 8.21, "highest_NQR_line_MHz": 4.55}}}, "structure": {"cell": {"a": 5.798, "c": 11.477}, "sites": [["Mg", "4d", 0, 0.5, 0.25], ["Hg", "2a", 0, 0, 0], ["Cd", "2b", 0, 0, 0.5], ["S", "8i", 0.2479, 0.2479, 0.3674]], "relaxed_in": "r²SCAN", "starting_structure": "a calculated one from the Alexandria database"}, "ground_state": {"method": "r²SCAN", "program": "dft", "energy_above_hull_meV_per_atom": 27, "magnetic_order": "none"}, "notes_on_the_results": {"notes": ["Where the asymmetry is near 1, Vzz's sign and axis say little."]}, "run_times": {"this_property": ["r²SCAN single point with electric field gradients (8 atoms, 200 k-points): 14 s on 4 vCPUs (Intel Xeon)."]}}